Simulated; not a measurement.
{"formula": "BaMn4Se8", "space_group": "R-3m", "property": "orbital make-up of the electronic states", "method": {"name": "r²SCAN+rVV10, with Löwdin's projections of the states", "program": "our DFT code", "known_error": "In our tests on 61 crystals, our DFT code and VASP agreed within 0.05 eV on a centre and 1 point on a share nine times in ten, but another choice of orbitals often changes a share by 10 to 60% of itself, and typically moves a centre by 0.1 eV, or by 0.3 for an early metal's d and 0.7 for a metal's p."}, "notes": ["Our DFT code projects the states on free atoms' orbitals, made orthogonal by Löwdin's method, and our own script averages over energy, so counts and shares are approximate.", "A shell's centre is the mean energy of the middle 80% of its filled states, over all its element's atoms, and its marks are the means around their 10% and 90% points. Its count includes its share of the bonds, so a formally empty shell has one too.", "Energies are from the Fermi level, and states are counted down to −12 eV, or −17 for Ba 5p and Se 4p. A shell may have gaps between its marks, so its centre is a mean and needn't be a level. Weight in a distant band can pull a mark far out, and the centre too.", "Densities of states are of both spins, and are converged to about 5%, except beside narrow peaks and in dips. Those at the Fermi level are averaged over about 0.1 eV, so beside a steep edge they take in its tail.", "The rest of the states lies in shells that aren't named, such as most elements' outer s, or in no orbital, as between the atoms. Most metals' empty p shells aren't projected on, so their neighbours' counts and shares take in part of that weight.", "The empty d shell of Ba is projected on for the shares, and not for the counts.", "The d shell of Ba is wide enough to take in part of the neighbours' states, so its weight at the Fermi level can be too high.", "These states are calculated without spin–orbit coupling, which would split Ba 5p and Se 4p.", "The remaining notes are on the crystal's structure and ground state.", "Without a U, r²SCAN+rVV10 can turn an insulating sulfide or selenide with moments into a metal, as r²SCAN did GaV₄S₈ in our tests, though most such metals had no gap in HSE06 either.", "r²SCAN+rVV10 can give a metal moments that are too large, or that the real one lacks, and can choose the wrong order."], "caution": "The crystal's structure or ground state is in some doubt; see the notes after the results.", "structure": {"cell": {"a": 7.259, "c": 23.353}, "sites": [["Ba", "3a", 0, 0, 0], ["Mn", "3b", 0, 0, 0.5], ["Mn", "9d", 0.5, 0, 0.5], ["Se", "6c", 0, 0, 0.2264], ["Se", "18h", 0.1658, 0.8342, 0.1059]], "relaxed_in": "r²SCAN+rVV10", "starting_structure": "a calculated one from the Alexandria database"}, "values": {"filled_shells": {"Ba 5p": {"electrons_per_atom": 6.0, "centre_eV": -13.64, "lower_mark_eV": -14.3, "upper_mark_eV": -12.7}, "Mn 3d": {"electrons_per_atom": 5.3, "centre_eV": -3.69, "lower_mark_eV": -4.9, "upper_mark_eV": -2.1}, "Se 4p": {"electrons_per_atom": 4.7, "centre_eV": -3.15, "lower_mark_eV": -5.1, "upper_mark_eV": -1.2}}, "states_at_the_fermi_level_per_eV_per_atom": 0.63, "mean_states_per_eV_per_atom_in_ranges_from_the_fermi_level": {"−1.5 to 0 eV": 0.35, "−0.3 to 0 eV": 0.45, "0 to 0.3 eV": 0.53, "0 to 1.5 eV": 0.53}, "shares_at_the_fermi_level_percent": {"Se 4p": 61, "Mn 3d": 30, "Ba 5d": 4, "the rest": 5}, "states_at_the_fermi_level_per_eV_per_atom_of_its_element": {"Ba 5d": 0.31, "Mn 3d": 0.62, "Se 4p": 0.62}}, "ground_state": {"method": "r²SCAN+rVV10", "program": "our DFT code", "energy_above_hull_meV_per_atom": 74, "magnetic_order": "ferromagnetic", "kind_of_order_is_decided_in_this_method": false}, "notes_on_the_results": {"notes": ["Within 1.5 eV of the Fermi level the density of states, per eV and atom and averaged over about 0.1 eV, is highest (0.76) at +1.15 eV. Within 1.5 eV of the Fermi level it is lowest (0.15) at −0.70 eV.", "The remaining notes are on the crystal's structure and ground state.", "The magnetic order is undecided, since the lowest states are too close to rank with confidence.", "The Mn ions lie on a symmetry axis and, by a rough count from the net moment, may have their d level partly filled. Uniform strains that split it led to no clearly lower state, but no run started from a Jahn–Teller distortion that alternates from ion to ion. So r²SCAN+rVV10 could have missed a gap that needs such a distortion, or an order of the orbitals or charges."]}, "run_times": {"this_property": ["Our DFT code, r²SCAN+rVV10 single point with density of states, 2 runs (13 atoms, 6×6×6 k-mesh, 11×11×11 k-mesh for the density of states, spin-polarised): 94 to 97 s each on 16 vCPUs (AMD EPYC).", "Of these, the runs added for the analysis of the shells (methods run: r²SCAN+rVV10) used 25 vCPU-minutes.", "Of these, the runs added for the analysis of the Fermi level (methods run: r²SCAN+rVV10) used 26 vCPU-minutes.", "A calculation may also rest on runs that weren't added for it."]}}